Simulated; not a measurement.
{"formula": "MgV2O5", "space_group": "Cmcm", "property": "core-level shift in X-ray photoemission", "of": {"line": "Mg 2p", "reference": "magnesium, in space group 194"}, "method": {"name": "r²SCAN without a U or spin–orbit coupling, with a core electron taken out of one atom in a supercell of 96 atoms, and the valence electrons relaxed (ΔSCF). Our own script subtracts the reference crystal's result", "program": "VASP 6.6.1, with our DFT code and pydefect 0.10.1 for a charged supercell's images", "known_error": "Our only tests on magnets were ten lines of Fe, Co, Ni, NiO, Co₃Sn₂S₂, CuBi₂O₄ and VN (to which r²SCAN gives moments), of which divalent Cu's lay 1.5 eV below the measured one, and the others from 0.7 below to 0.4 above, while in ionic oxides without moments most lines were about 1 eV too high."}, "notes": ["The hole leaves the supercell charged. The screening part includes a correction of +0.50 eV for its periodic images, with the electrons' permittivity of 3.6 to 4.0 that our DFT code gives in PBEsol+U.", "Where Mg is bonded to oxygen or fluorine, as here, its line is less sure than usual. In our tests on oxides, a second code's shifts differed from VASP's by 0.3 to 0.5 eV.", "Counted from the valence band's top, as the known error's measurements of such crystals are too, a shift tells as much of that top as of the atom's charge. Counted from the Fermi level, as most spectra are, the line would lie higher by up to that top's real distance from the conduction band. The top is r²SCAN's, whose error differs between kinds of state, so a small shift between two crystals with unlike tops may be the functional's.", "A positive shift is a higher binding energy than the reference's. The initial-state part is from the level's depth in the ground state, and the screening part is positive where the hole is screened less well than in the reference. Satellites, vibrations and surfaces are left out.", "The level's depth is from the crystal's own cell, and the screening part from two runs of the supercell with the same settings, with the hole and without. There the hole's atom is a species of its own, and the others may have softer PAW files.", "The reference was calculated at its measured structure.", "The remaining notes are on the crystal's structure and ground state.", "r²SCAN+U can choose the wrong magnetic order, or give one to a crystal that really has none.", "A U can give moments to a compound with one d electron that really has none, as it does the metal SrVO₃, and VO₂, whose ions really pair."], "structure": {"cell": {"a": 3.673, "b": 9.99, "c": 11.019}, "sites": [["Mg", "4c", 0, 0.1114, 0.25], ["V", "8f", 0, 0.1998, 0.5971], ["O", "4c", 0, 0.6982, 0.25], ["O", "8f", 0, 0.0408, 0.6273], ["O", "8f", 0, 0.2363, 0.078]], "relaxed_in": "r²SCAN+U (U = 1 eV on V)", "starting_structure": "a calculated one from the Materials Project"}, "values": {"binding_energy_from_the_valence_band_top_eV": 50.06, "binding_energy_shift_eV": 0.56, "initial_state_part_eV": -1.62, "screening_part_eV": 2.18, "counted_from": "the valence band's top", "reference_counted_from": "the Fermi level"}, "ground_state": {"method": "r²SCAN+U", "program": "our DFT code", "energy_above_hull_meV_per_atom": 20, "magnetic_order": "antiferromagnetic"}, "notes_on_the_results": {"notes": ["The spins were started in the crystal's antiferromagnetic order, but without its U. The reference, magnesium, is calculated with no moments allowed, so any shift includes what the moments themselves do."]}, "run_times": {"this_property": ["Our DFT code, PBEsol+U DFPT permittivity and Born charges with their ground state (32 atoms, 48 k-points, 64-point k-mesh for the field's response in a reduced basis, spin-polarised): 8.7 min on 16 vCPUs (AMD EPYC).", "pydefect, image-charge correction: 2 s on 4 vCPUs (AMD EPYC).", "Its runs, timed or not, include those on its reference."]}}